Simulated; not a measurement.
{"formula": "Zr2ZnP", "space_group": "P2_1/m", "property": "optical response and colour of a metal", "method": {"name": "r²SCAN", "program": "dft", "known_error": "In our tests on 21 metals, its reflectance near 633 nm missed the measured one by 4 percentage points in the median, but by 19 to 28 in copper, TiN and AuAl₂, and in an earlier test by 38 in VN."}, "notes": ["The spectrum is that of independent particles, without local fields or spin–orbit coupling. The free electrons' damping isn't calculated, but taken as 0.1 eV. The transitions between bands are smeared by 0.1 eV, and their lifetimes, which would smooth peaks and dips, are left out.", "A reflectance is a flat surface's at normal incidence, and the colour is that of its mirror reflection in daylight. They and ε are means over polarisations. The film is free-standing and has that mean ε, and the sunlight is AM1.5G. The sphere is far smaller than the wavelength, and a value for a range is a mean over photon energy.", "The lowest plasmon is taken as the first energy at which ε₁ rises through zero with an ε₂ under 2, or under 5 if that zero is sharp. The strongest peak of energy loss can lie far higher. Over 8 eV ε₁ often grazes zero, so the plasmon can be many eV wide, and another zero could have counted. Its energy hasn't been tested against measurement."], "structure": {"cell": {"a": 5.332, "b": 3.708, "c": 7.585, "beta": 110.15}, "sites": [["Zr", "2e", 0.1997, 0.25, 0.4196], ["Zr", "2e", 0.7302, 0.25, 0.9362], ["Zn", "2e", 0.6203, 0.25, 0.2909], ["P", "2e", 0.1363, 0.25, 0.7912]], "relaxed_in": "r²SCAN", "starting_structure": "a calculated one from the Alexandria database"}, "values": {"unscreened_plasma_energy_of_free_electrons_eV": 3.48, "least_unscreened_plasma_energy_over_polarisations_eV": 2.23, "polarisation_of_plasmon_and_onset": "in the direction in which the crystal conducts best", "lowest_plasmon_eV": 17.62, "interband_onset_eV": null, "reflectance_percent": {"450 nm": 44, "550 nm": 45, "633 nm": 47, "650 nm": 47}, "permittivity_at_633_nm": {"ε1": 4.6, "ε2": 17}, "interband_ε2": {"0.5 eV": 33, "0.75 eV": 28, "1 eV": 22, "1.25 eV": 23, "1.5 eV": 21, "2 eV": 16, "3 eV": 13, "5 eV": 8.3}, "colour_CIELAB": {"L*": 73, "a*": 1, "b*": 2, "C*": 2}, "sunlight_absorbed_by_an_opaque_piece_percent": 49, "daylight_through_a_10_nm_film_percent": 28, "width_of_hyperbolic_range_eV": 0.0, "absorption_of_a_small_sphere_in_water_um2_per_um3": {"400 to 700 nm": 14, "700 to 1350 nm": 6.0}, "mean_interband_ε2_from_800_to_2500_nm": 25}, "ground_state": {"method": "r²SCAN", "program": "dft", "energy_above_hull_meV_per_atom": 40, "magnetic_order": "none"}, "notes_on_the_results": {"notes": ["The free electrons' plasma energy is 3.48 eV (4.7 along b, 3.0 at 6° from a and 2.2 nearly perpendicular to the ab plane). The plasmon is given for light polarised in the direction in which the crystal conducts best. That polarisation's ε₁ first rises through zero at 1.28 eV, but with an ε₂ of 16 that is too damped to count as a plasmon. The lowest zero that is sharp, or has little loss, is the plasmon at 17.62 eV.", "Up to 8 eV, the mean ε₂ of the transitions between bands has a local peak of 10 at 6.3 eV. For light polarised in the direction in which the crystal conducts best, the ε₂ of the transitions between bands is already over 1 at 0.3 eV, the lowest energy that is looked at, so no onset is given. A clear window, in which it stays under 1 just above the plasmon, is looked for only where the plasmon lies under 5 eV.", "At 633 nm, depending on the polarisation, the reflectance runs from 43 to 50%, a contrast of 7 points.", "The absorption of a small sphere of it in water has no strong, clear peak between 0.5 and 5 eV, but rises to 54 μm² per μm³ by 5 eV. The sphere's plasmon needs ε₁ near −3.5 and a small ε₂.", "From 4.85 eV to 7.05 eV, ε₁ is negative for one polarisation and positive for another, and that is the widest of several such stretches. But to count as hyperbolic it has to be larger in size than ε₂ in both, and no such range is 0.05 eV wide. Within that stretch it comes nearest at 6.44 eV, where ε is −2.6 + 12i at 20° from a and 1.8 + 8.5i at 41° from c."]}, "run_times": {"this_property": ["r²SCAN single point with independent-particle optics (8 atoms, 420 k-points, 210-point k-mesh for the optics, 104 bands, k·p interpolation between the k-points): 1.8 min on 4 vCPUs (AMD EPYC)."]}}